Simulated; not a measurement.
{"formula": "C12H14Cu3N16O6", "space_group": "P-1", "property": "relaxed structure and formation energy", "method": {"name": "r²SCAN+rVV10", "program": "dft", "known_error": "On molecular and organic crystals with hydrogen in our tests, none with a Hubbard U, it put 14 formation energies 0.1 eV per atom below their measured enthalpies, and made volumes 5% too small, on average. Its competing phases and elements may have used any of our builds. Put on one zero, their energies agreed within 0.13 meV per atom in nine of ten, but about one magnetic run in fifty ended in another state."}, "notes": ["The hull is built from a list of measured and predicted phases of these elements, in the same method. Most of those were relaxed by a learned potential and then loosely by DFT, which in a few left the potential's cell as it was.", "In our tests the cohesive energies of 22 transition metals missed by 0.4 eV per atom on average, and a compound carries its elements' errors in proportion.", "The formation energy leaves out zero-point energy, which matters with so much hydrogen.", "An organic compound can lie far above the hull and still keep, since its bonds change only over high barriers.", "The groups are judged by their atoms' distances, and leave out bonds to metals.", "A label such as Cu1 counts that element's sites, in the structure's order.", "The formation energy is relative to fcc Cu, graphite, O₂ molecules, N₂ molecules and H₂ molecules.", "Our list of phases has no other structure of this formula, so none was compared.", "r²SCAN makes azides too stable beside N₂. In our tests without dispersion, 11 metal azides all came out below their measured formation enthalpies (Gray and Waddington, 1956, Proc. R. Soc. Lond. A 235, 106), by 0.5 to 1.1 eV for each N₃ group. So an azide can seem stable though the real one would release energy by giving off N₂.", "r²SCAN binds monovalent Cu in oxides too weakly against divalent Cu and the metal, by about 0.1 eV for each Cu atom in our test against measurement. So it makes Cu₂O unstable against CuO and Cu, though the real one is stable.", "Without a U, the gap in r²SCAN+rVV10 of a compound with moments on an open d shell can be several times too narrow.", "r²SCAN+rVV10 can choose the wrong magnetic order, or give one to a crystal that really has none."], "caution": "Some of these results are doubtful; see the notes after them.", "values": {"formation_energy_eV_per_atom": -0.121, "energy_above_hull_meV_per_atom": 316, "cohesive_energy_eV_per_atom": 4.66, "band_gap_eV": 0.89, "gap_is_direct": false, "least_direct_gap_eV": 1.12, "density_g_per_cm3": 2.1, "volume_Å3_per_atom": 10.39, "magnetic_order": "ferromagnetic", "kind_of_order_is_decided_in_this_method": false, "net_moment_μB_per_formula_unit": 3.0, "covalent_groups_of_non_metals_per_formula_unit": {"C6H5N2O2": 2, "H2O": 2, "N3": 4}, "dimensions_of_bonding": 2, "is_polar": false, "nearest_neighbours_Å": {"O–H": 0.98, "C–H": 1.08, "N–N": 1.15, "C–O": 1.24, "C–N": 1.33, "Cu–O": 1.95, "Cu–N": 1.97}, "neighbours": {"Cu1": "2 O at 1.95 Å and 4 N (2 at 1.97 and 2 at 2.49 Å) [CuO₂N₄ octahedron, uneven bonds, angles 84 to 96°]", "Cu2": "4 N at 1.97 to 2.02 Å and 1 O at 2.16 Å [CuN₄O square pyramid]", "C1": "2 O at 1.24 and 1.28 Å (126° apart) and 1 C at 1.49 Å", "C2 and C5": "1 N at 1.34 Å and 2 C at 1.38 to 1.49 Å", "C3 and C4": "1 H at 1.08 to 1.09 Å, 1 N at 1.33 Å and 1 C at 1.38 to 1.40 Å (N–C–C 120 to 121°)", "C6": "3 H (2 at 1.09 and 1 at 1.10 Å) and 1 C at 1.48 Å", "O1": "1 C at 1.24 Å", "O2": "1 C at 1.28 Å and 1 Cu at 1.95 Å (C–O–Cu 114°)", "O3": "2 H at 0.98 and 0.99 Å (104° apart) and 1 Cu at 2.16 Å", "N1 and N8": "1 N at 1.20 to 1.21 Å and 2 Cu at 1.97 to 2.02 Å", "N2 and N7": "2 N at 1.15 to 1.21 Å (176 to 178° apart)", "N3": "1 N at 1.15 Å", "N4": "2 C at 1.33 and 1.34 Å (119° apart) and 1 Cu at 1.97 Å", "N5": "1 N at 1.15 Å and 1 Cu at 2.49 Å (N–N–Cu 128°)", "N6": "2 C at 1.33 and 1.34 Å (119° apart)", "H1, H3, H4, H5 and H7": "1 C at 1.08 to 1.10 Å", "H2": "1 O at 0.99 Å, facing 1 O at 1.69 Å (O–H···O 167°)", "H6": "1 O at 0.98 Å, facing 1 N at 1.87 Å (O–H···N 163°)"}, "shortest_distances_of_other_pairs_Å": {"Cu–C": 2.73, "Cu–Cu": 3.02}, "lowest_mixture_of_other_formulas": [{"formula": "NH4CH2O2N", "space_group": "Ibam", "share_of_atoms": 0.324, "formation_energy_eV_per_atom": -0.731, "structure_is_from": "the Materials Project"}, {"formula": "N2", "space_group": "P4_2/mnm", "share_of_atoms": 0.235, "formation_energy_eV_per_atom": -0.047, "structure_is_from": "the Materials Project"}, {"formula": "NH4HCO3", "space_group": "Pccn", "share_of_atoms": 0.196, "formation_energy_eV_per_atom": -0.965, "structure_is_from": "the Materials Project"}, {"formula": "C", "share_of_atoms": 0.186}, {"formula": "Cu", "share_of_atoms": 0.059}], "energy_above_that_mixture_meV_per_atom": 316}, "structure": {"cell": {"a": 6.019, "b": 9.896, "c": 10.585, "alpha": 111.99, "beta": 101.89, "gamma": 105.39}, "sites": [["Cu", "1a", 0, 0, 0], ["Cu", "2i", 0.2574, 0.5146, 0.502], ["C", "2i", 0.0459, 0.9436, 0.736], ["C", "2i", 0.1171, 0.9652, 0.2473], ["C", "2i", 0.2051, 0.9162, 0.3467], ["C", "2i", 0.3193, 0.8499, 0.1042], ["C", "2i", 0.4027, 0.7968, 0.2033], ["C", "2i", 0.4516, 0.3042, 0.8241], ["O", "2i", 0.0906, 0.8968, 0.6217], ["O", "2i", 0.1307, 0.9226, 0.8454], ["O", "2i", 0.4104, 0.7627, 0.5616], ["N", "2i", 0.0654, 0.5442, 0.6385], ["N", "2i", 0.0846, 0.521, 0.7438], ["N", "2i", 0.103, 0.5035, 0.846], ["N", "2i", 0.1751, 0.9309, 0.1268], ["N", "2i", 0.3155, 0.2726, 0.1218], ["N", "2i", 0.345, 0.8317, 0.324], ["N", "2i", 0.3725, 0.3661, 0.2396], ["N", "2i", 0.4419, 0.4693, 0.3616], ["H", "2i", 0.1599, 0.9446, 0.4451], ["H", "2i", 0.2974, 0.811, 0.597], ["H", "2i", 0.3233, 0.2807, 0.7221], ["H", "2i", 0.367, 0.8265, 0.007], ["H", "2i", 0.3549, 0.2891, 0.8972], ["H", "2i", 0.4113, 0.7782, 0.4751], ["H", "2i", 0.4236, 0.5723, 0.1231]], "relaxed_in": "r²SCAN+rVV10", "before_relaxation": {"source": "a measured one from the Crystallography Open Database", "space_group": "P-1", "cell": {"a": 6.084, "b": 10.152, "c": 10.689, "alpha": 111.68, "beta": 100.96, "gamma": 105.12}, "sites": [["Cu", "1a", 0, 0, 0], ["Cu", "2i", 0.259, 0.5178, 0.5029], ["C", "2i", 0.0522, 0.9489, 0.7401], ["C", "2i", 0.1117, 0.9628, 0.245], ["C", "2i", 0.1967, 0.9149, 0.3426], ["C", "2i", 0.3105, 0.8484, 0.1032], ["C", "2i", 0.3933, 0.7967, 0.1996], ["C", "2i", 0.4628, 0.3038, 0.8277], ["O", "2i", 0.1028, 0.9061, 0.6283], ["O", "2i", 0.1331, 0.9284, 0.8483], ["O", "2i", 0.4088, 0.7606, 0.5602], ["N", "2i", 0.0593, 0.536, 0.6337], ["N", "2i", 0.0821, 0.5181, 0.741], ["N", "2i", 0.1049, 0.5054, 0.844], ["N", "2i", 0.1698, 0.9291, 0.1244], ["N", "2i", 0.3115, 0.2781, 0.1271], ["N", "2i", 0.3368, 0.8318, 0.3215], ["N", "2i", 0.3731, 0.3684, 0.2424], ["N", "2i", 0.4445, 0.4686, 0.3647], ["H", "2i", 0.1549, 0.9416, 0.4274], ["H", "2i", 0.3164, 0.7994, 0.596], ["H", "2i", 0.3536, 0.2841, 0.7373], ["H", "2i", 0.3562, 0.8253, 0.0196], ["H", "2i", 0.3693, 0.2826, 0.8879], ["H", "2i", 0.4087, 0.7737, 0.4873], ["H", "2i", 0.4287, 0.5894, 0.124]]}}, "measured": ["Measured at 123 K: a = 6.084 Å, b = 10.152 Å, c = 10.689 Å, α = 111.68°, β = 100.96° and γ = 105.12° (Zeng et al., Crystal Growth & Design, 2010; COD 4502340). The relaxed volume is 5.6% smaller. In the measured cell, the relaxed fractional coordinates put every atom but H within 0.10 Å of its measured place, and every H within 0.21 Å. A measured place of H is often rough, above all where it was found with X-rays, which hardly see H and put it too near the atom that it is bonded to."], "notes_on_the_results": {"notes": ["DFT reaches this structure both by itself and after a learned potential has taken the relaxation's first steps. No distortion of lower symmetry was looked for, except any that an order of spins or orbitals brings, so the crystal may be unstable against one.", "Its volume ends 6% smaller than in the measured structure from which it began. The calculation leaves out thermal and zero-point expansion.", "Through its 2 O and 4 N, Cu1 shares no corner. Through its 1 O and 4 N, Cu2 shares edges with 2 Cu. That count leaves out C.", "The strongest bonds, judged by their lengths, form layers, and the shortest contact between those is N–H at 1.87 Å. Between atoms other than H it is O–N at 2.82 Å.", "The magnetic order is undecided, since the lowest states are too close to rank with confidence.", "The band gap runs from the top of the valence bands at the zone-boundary point k = (0, 0.5, −0.5) in the majority spin to the bottom of the conduction bands at the zone-boundary point k = (0.5, 0, 0) in the other. The least direct gap within one spin lies at a point near k = (−0.49, 0.12, 0.15). Here k is in the reciprocal axes of the conventional cell."]}, "run_times": {"relaxation_and_ground_state": ["The learned potential PET-MAD, first guess at the structure, which DFT may not use (51 atoms): 27 s on 4 vCPUs (Intel Xeon).", "r²SCAN+rVV10 single point, 28 runs: from 15 s (51 atoms, 45 k-points, light settings) to 93 s (51 atoms, 96 k-points, spin-polarised) on 16 vCPUs (AMD EPYC), summing to 16 min.", "r²SCAN+rVV10 relaxation, 10 runs (spin-polarised): from 28 s (51 atoms, 45 k-points, 2 steps) to 2.7 min (102 atoms, 48 k-points, 2 steps) on 16 vCPUs (AMD EPYC), summing to 17 min.", "r²SCAN+rVV10 single point with band energies, 3 runs (51 atoms, 96 k-points, spin-polarised): from 86 s (bands at 15 k-points) to 2.6 min (bands at 171 k-points) on 16 vCPUs (AMD EPYC), summing to 5.8 min.", "Together these used 10 vCPU-hours."]}}